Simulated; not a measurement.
{"formula": "C19H14NP", "space_group": "P-1", "property": "spin–orbit splittings at the band edges", "method": {"name": "r²SCAN with spin–orbit coupling", "program": "dft", "known_error": "In our tests on 11 semiconductors with no atom heavier than tellurium, r²SCAN's split-off energies were typically 5% under the measured ones (in Carrier and Wei, arXiv:cond-mat/0403409), while its gaps are usually too narrow, and its spin splittings have had only one test against measurement (Sakano et al., arXiv:1205.3005)."}, "notes": ["The bands, and so the gap, were made self-consistent with spin–orbit coupling, with no atom moved.", "The crystal has an inversion, which with time reversal keeps every level twofold, so no band's spins are split.", "Coordinates of k are in the reciprocal axes of the conventional cell.", "The remaining notes are on the crystal's structure and ground state.", "In a crystal of molecules, the gap in r²SCAN+rVV10 was typically 35 to 45% narrower than by G₀W₀ in our tests."], "structure": {"cell": {"a": 8.294, "b": 9.896, "c": 10.26, "alpha": 107.15, "beta": 103.63, "gamma": 108.66}, "sites": [["C", "2i", 0.0109, 0.207, -0.0023], ["C", "2i", 0.0374, 0.5801, 0.383], ["C", "2i", 0.0411, 0.7174, 0.4727], ["C", "2i", 0.0722, 0.3378, 0.9671], ["C", "2i", 0.1045, 0.2083, 0.1304], ["C", "2i", 0.1161, 0.1251, 0.445], ["C", "2i", 0.122, 0.2655, 0.5405], ["C", "2i", 0.1275, 0.5381, 0.7215], ["C", "2i", 0.2259, 0.4708, 0.069], ["C", "2i", 0.2574, 0.341, 0.2326], ["C", "2i", 0.2908, 0.3843, 0.646], ["C", "2i", 0.2899, 0.5203, 0.7361], ["C", "2i", 0.3199, 0.4738, 0.2029], ["C", "2i", 0.3451, 0.0628, 0.8588], ["C", "2i", 0.3635, 0.1807, 0.8085], ["C", "2i", 0.4304, 0.9644, 0.8224], ["C", "2i", 0.4444, 0.8963, 0.3129], ["C", "2i", 0.464, 0.0149, 0.2631], ["C", "2i", 0.4688, 0.2019, 0.7219], ["H", "2i", 0.0002, 0.336, 0.8632], ["H", "2i", 0.0572, 0.1074, 0.1562], ["H", "2i", 0.11, 0.895, 0.082], ["H", "2i", 0.1288, 0.6446, 0.7924], ["H", "2i", 0.163, 0.565, 0.3958], ["H", "2i", 0.1684, 0.8114, 0.5538], ["H", "2i", 0.2714, 0.573, 0.0447], ["H", "2i", 0.2635, 0.0478, 0.9263], ["H", "2i", 0.2941, 0.2549, 0.8359], ["H", "2i", 0.3279, 0.3426, 0.3373], ["H", "2i", 0.362, 0.8815, 0.3799], ["H", "2i", 0.4174, 0.6125, 0.8192], ["H", "2i", 0.3981, 0.0914, 0.2931], ["H", "2i", 0.4147, 0.872, 0.861], ["P", "2i", 0.4958, 0.351, 0.6477], ["N", "2i", 0.1106, 0.0114, 0.3654]], "relaxed_in": "r²SCAN+rVV10", "starting_structure": "a measured one from the Crystallography Open Database"}, "values": {"r²SCAN_gap_without_the_coupling_eV": 2.93, "r²SCAN_gap_with_the_coupling_eV": 2.93, "valence_top_at": "zone-boundary point k = (0, 0.5, −0.5)", "conduction_bottom_at": "zone-boundary point k = (0, 0, 0.5)", "valence_spin_splitting_meV": 0, "valence_spin_splitting_coefficient_α_eV_Å": 0, "conduction_spin_splitting_meV": 0, "conduction_spin_splitting_coefficient_α_eV_Å": 0}, "ground_state": {"method": "r²SCAN+rVV10", "program": "dft", "energy_above_hull_meV_per_atom": 214, "magnetic_order": "none"}, "notes_on_the_results": {"notes": ["Without the coupling, neither edge is a threefold level that lies clear of the other bands, so no split-off energy is given.", "The remaining notes are on the crystal's structure and ground state.", "Its volume ends 5% smaller than in the measured structure from which it began. The calculation leaves out thermal and zero-point expansion."]}, "run_times": {"this_property": ["r²SCAN single point, 2 runs (70 atoms): 9 s (18 k-points) and 43 s (80 k-points) on 16 vCPUs (Intel Xeon).", "r²SCAN single point with band energies, 2 runs (70 atoms, 18 k-points): 25 s (bands at 21 k-points) and 41 s (bands at 68 k-points) on 16 vCPUs (Intel Xeon).", "r²SCAN+SOC single point with band energies (70 atoms, 18 k-points, with a search for the band edges over many further k-points): 42 s on 16 vCPUs (Intel Xeon).", "Together these used 43 vCPU-minutes."]}}